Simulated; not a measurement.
{"formula": "RbLiUCl6", "space_group": "P-31c", "property": "Bader charges", "method": {"name": "r²SCAN+U (U = 1 eV on uranium), with Bader's analysis of the density", "program": "our DFT code", "known_error": "In our tests on over 100 crystals, our DFT code's and VASP's mean charges of an element differed by 0.01 e in the median, and by about 0.3 e at most, in perchlorates, where our DFT code's match a calculation with all the electrons."}, "notes": ["A Bader charge is not an oxidation state: in a salt it's usually smaller, and in an alloy it also counts how the atoms share the space.", "Our own script averages the atoms' charges, and gives any maximum of the density on a bond between two like atoms of a non-metal or metalloid to those atoms.", "The values leave out spin–orbit coupling.", "The remaining notes are on the crystal's structure and ground state.", "The ground state's moments on uranium are the spins alone, without the orbital moments that spin–orbit coupling brings. The real moments on uranium, and their order, may be quite different, or they may vanish.", "In our tests on UO₂, CeO₂ and CeF₃, the gap in r²SCAN+U was about 1 to 3 eV too narrow (against the measured gaps in Chen and Kaltsoyannis, J. Phys. Chem. C 126, 11426, 2022; Lukens et al., Chemical Science, 2023; and Itoh et al., Journal of Luminescence, 2009).", "With spin–orbit coupling a gap in r²SCAN+U is usually too narrow, so it needn't be nearer the real one than the gap without.", "r²SCAN+U can choose the wrong magnetic order, or give one to a crystal that really has none."], "caution": "The crystal's structure or ground state is in some doubt; see the notes after the results.", "values": {"mean_charges_e": {"Rb": 0.9, "Li": 0.92, "U": 2.45, "Cl": -0.71}, "mean_basin_volumes_Å3": {"Rb": 29.3, "Li": 3.8, "U": 19.1, "Cl": 35.1}}, "structure": {"cell": {"a": 6.761, "c": 14.709}, "sites": [["Rb", "2b", 0, 0, 0], ["Li", "2c", "1/3", "2/3", 0.25], ["U", "2d", "2/3", "1/3", 0.25], ["Cl", "12i", -0.0036, 0.3671, 0.6471]], "relaxed_in": "r²SCAN+U (U = 1 eV on uranium)", "starting_structure": "a calculated one from the Alexandria database"}, "ground_state": {"method": "r²SCAN+U", "program": "our DFT code", "energy_above_hull_meV_per_atom": 4, "magnetic_order": "ferromagnetic", "kind_of_order_is_decided_in_this_method": false}, "notes_on_the_results": {"notes": ["The basins leave out 10% of the cell, where the density is under 0.001 electrons per bohr³.", "The remaining notes are on the crystal's structure and ground state.", "The magnetic order is undecided, since the lowest states are too close to rank with confidence."]}, "run_times": {"this_property": ["Our DFT code, r²SCAN+U single point with Bader charges (18 atoms, 75 k-points, spin-polarised): 36 s on 16 vCPUs (Intel Xeon)."]}}